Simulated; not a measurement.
{"formula": "La2Y3Sc", "space_group": "C2/c", "property": "electric field gradients and quadrupole couplings", "method": {"name": "r²SCAN", "program": "dft", "known_error": "These runs use the DFT code's usual PAW data, as the ground state did."}, "notes": ["The gradients are for atoms at rest. Vzz is the tensor's principal value of largest size. A coupling is the size of eQVzz/h, for the isotope's tabulated quadrupole moment Q (Stone, IAEA, INDC(NDS)-0833, 2021). A site's number counts its element's sites in the structure's order.", "The remaining notes are on the crystal's structure and ground state.", "r²SCAN can give a metal moments that are too large, or that the real one lacks, and can choose the wrong order."], "caution": "Some of these results are doubtful; see the notes after them.", "values": {"sites": {"La": {"Vzz_1e21_V_per_m2": 13.3, "asymmetry": 0.08, "isotope": "139La", "quadrupole_coupling_size_MHz": 66.4, "highest_NQR_line_MHz": 14.2}, "Y1": {"Vzz_1e21_V_per_m2": -1.98, "asymmetry": 0.74}, "Y2": {"Vzz_1e21_V_per_m2": -2.28, "asymmetry": 0.47}, "Sc": {"Vzz_1e21_V_per_m2": 0.65, "asymmetry": 0.73, "Vzz_axis": "at 44° to its shortest bond (to Y)", "isotope": "45Sc", "quadrupole_coupling_size_MHz": 3.46, "highest_NQR_line_MHz": 0.701}}}, "structure": {"cell": {"a": 9.056, "b": 9.982, "c": 9.061, "beta": 100.66}, "sites": [["La", "8f", 0.1252, 0.2481, 0.1258], ["Y", "4e", 0, 0.9071, 0.25], ["Y", "8f", 0.2411, 0.4208, 0.5015], ["Sc", "4e", 0, 0.5813, 0.25]], "relaxed_in": "r²SCAN", "starting_structure": "a calculated one from the Alexandria database"}, "ground_state": {"method": "r²SCAN", "program": "dft", "energy_above_hull_meV_per_atom": null, "magnetic_order": "antiferromagnetic", "kind_of_order_is_decided_in_this_method": false}, "notes_on_the_results": {"notes": ["At La, Y1 and Y2, a coarser mesh of k-points may change the gradient by up to a quarter, or by 0.04 × 10²¹ V/m² where it is small.", "The gradients are those of the magnetic state, whose order, uneven filling of the orbitals or slight distortion can give a site a gradient or an asymmetry that the structure's symmetry forbids. Where it makes a site's atoms differ, the largest is given. Vzz runs from −2.28 to −2.15 at Y2. An NQR line leaves out the hyperfine field of that order, which would split it.", "The remaining notes are on the crystal's structure and ground state.", "The magnetic order is undecided, since the lowest states are too close to rank with confidence.", "In its magnetic order, a distortion shifts atoms by up to 0.07 Å, which is averaged out in the structure that is given.", "We don't give the energy above the hull, which is in doubt."]}, "run_times": {"this_property": ["r²SCAN single point with electric field gradients (24 atoms, 288 k-points, spin-polarised): 4.9 min on 60 vCPUs (Intel Xeon).", "r²SCAN single point with electric field gradients on a coarser k-mesh as a check (24 atoms, 140 k-points, spin-polarised): 16 min on 16 vCPUs (Intel Xeon).", "Together these used 9.2 vCPU-hours."]}}